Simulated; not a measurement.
{"formula": "HfZrGe2As2", "space_group": "P4mm", "property": "relaxed structure and formation energy", "method": {"name": "r²SCAN", "program": "dft", "known_error": "On compounds other than oxides and halides in our tests, it missed measured formation enthalpies by 0.06 eV per atom and volumes by 1.6% on average. Its competing phases and elements may have used any of our builds. Put on one zero, their energies agreed within 0.13 meV per atom in nine of ten, but about one magnetic run in fifty ended in another state."}, "notes": ["A learned potential took the relaxation's first steps, and DFT finished it. No distortion of lower symmetry was looked for, except any that an order of spins or orbitals brings, so the crystal may be unstable against one.", "The values with spin–orbit coupling rest on a further run, with no atom moved. All the others leave it out.", "The hull is built from a list of measured and predicted phases of these elements, in the same method. Most of those were relaxed by a learned potential and then loosely by DFT, which in a few left the potential's cell as it was.", "In our tests the cohesive energies of 22 transition metals missed by 0.4 eV per atom on average, and a compound carries its elements' errors in proportion.", "The states at the Fermi level are averaged over about 0.1 eV.", "A label such as As1 counts that element's sites, in the structure's order.", "Our list of phases has no other structure of this formula, so none was compared."], "values": {"formation_energy_eV_per_atom": -0.764, "energy_above_hull_meV_per_atom": 64, "cohesive_energy_eV_per_atom": 5.02, "band_gap_eV": 0.0, "states_at_fermi_level_per_eV_per_atom": 0.31, "unenhanced_sommerfeld_coefficient_mJ_per_K2_per_mol_of_atoms": 0.73, "density_g_per_cm3": 8.36, "volume_Å3_per_atom": 18.69, "magnetic_order": "none", "formation_energy_with_spin_orbit_eV_per_atom": -0.765, "band_gap_with_spin_orbit_eV": 0.0, "states_at_fermi_level_with_spin_orbit_per_eV_per_atom": 0.31, "dimensions_of_bonding": 3, "is_polar": true, "nearest_neighbours_Å": {"Ge–Ge": 2.6, "Hf–As": 2.75, "Zr–As": 2.77}, "neighbours": {"Hf": "5 As (4 at 2.75 and 1 at 2.87 Å), 4 Ge at 2.90 Å and 4 Hf at 3.67 Å", "Zr": "5 As (4 at 2.77 and 1 at 2.91 Å), 4 Ge at 2.91 Å and 4 Zr at 3.67 Å", "Ge": "4 Ge at 2.60 Å, 2 Hf at 2.90 Å and 2 Zr at 2.91 Å", "As1": "4 Zr at 2.77 Å and 1 Hf at 2.87 Å [AsZr₄Hf square pyramid]", "As2": "4 Hf at 2.75 Å and 1 Zr at 2.91 Å [AsHf₄Zr square pyramid]"}, "lowest_mixture_of_other_formulas": [{"formula": "HfAs", "space_group": "P6_3/mmc", "share_of_atoms": 0.333, "formation_energy_eV_per_atom": -1.151, "structure_is_from": "the Materials Project"}, {"formula": "ZrAs", "space_group": "P6_3/mmc", "share_of_atoms": 0.333, "formation_energy_eV_per_atom": -1.332, "structure_is_from": "the Materials Project"}, {"formula": "Ge", "share_of_atoms": 0.333}], "energy_above_that_mixture_meV_per_atom": 64}, "structure": {"cell": {"a": 3.672, "c": 8.318}, "sites": [["Hf", "1a", 0, 0, 0], ["Zr", "1b", 0.5, 0.5, 0.4595], ["Ge", "2c", 0.5, 0, 0.7307], ["As", "1a", 0, 0, 0.3448], ["As", "1b", 0.5, 0.5, 0.1096]], "relaxed_in": "r²SCAN", "before_relaxation": {"source": "a calculated one from the Open Quantum Materials Database", "space_group": "P4mm", "cell": {"a": 3.688, "c": 8.346}, "sites": [["Hf", "1a", 0, 0, 0], ["Zr", "1b", 0.5, 0.5, 0.4615], ["Ge", "2c", 0.5, 0, 0.7317], ["As", "1a", 0, 0, 0.3435], ["As", "1b", 0.5, 0.5, 0.1134]]}}, "notes_on_the_results": {"notes": ["Through its 5 As, Hf shares edges with 4 Hf and 4 Zr, and corners with 4 Hf (Hf–As–Hf 141°). Through its 5 As, Zr shares edges with 4 Hf and 4 Zr, and corners with 4 Zr (Zr–As–Zr 140°). That count leaves out Ge.", "The formation energy is relative to hcp Hf, ω-Zr (lower in r²SCAN than its usual form), diamond Ge and black As (not its usual form).", "No lower state came from starting with parallel spins."]}, "run_times": {"relaxation_and_ground_state": ["The learned potential PET-MAD, first guess at the structure, which DFT may not use (6 atoms): 14 s on 4 vCPUs (AMD EPYC).", "r²SCAN single point, 5 runs (6 atoms): from 8 s (294 k-points, light settings) to 15 s (768 k-points) on 4 vCPUs (AMD EPYC), summing to 56 s.", "r²SCAN relaxation (6 atoms, 384 k-points, 6 steps): 22 s on 4 vCPUs (AMD EPYC).", "r²SCAN relaxation (6 atoms, 768 k-points, 4 steps): 14 s on 16 vCPUs (AMD EPYC).", "r²SCAN single point with band energies (6 atoms, 384 k-points, bands at 198 k-points): 19 s on 4 vCPUs (AMD EPYC).", "r²SCAN single point with density of states (6 atoms, 216 k-points, 1,728-point k-mesh for the density of states): 19 s on 4 vCPUs (AMD EPYC).", "r²SCAN+SOC single point with density of states (6 atoms, 216 k-points, 1,728-point k-mesh for the density of states): 21 s on 16 vCPUs (AMD EPYC).", "Together these used 18 vCPU-minutes."]}}